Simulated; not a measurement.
{"film": "amorphous In–Ga–Zn oxide (In:Ga:Zn = 1:1:2)", "defect": "two H in an oxygen vacancy", "method": "Plane-wave PAW DFT in VASP 6.6.1, with the potentials In_d, Ga_d_GW, Zn, O and H, at 450 eV, in a periodic amorphous cell of about 72 metal atoms, made self-consistent at the one k-point (¼, ¼, ¼). Each run begins with a rough one in PBEsol, which in a charged cell gives a BRMIX warning, as it starts from neutral atoms. Every run is a single point at a structure that r²SCAN relaxed in our DFT code, in a cell that a learned potential had quenched. A defect's structure is a minimum from a search about one site. It needn't be the lowest there, nor its charge the stable one. The cell has one defect for about 100 O, and a uniform background cancels any charge. Its O are matched to the perfect film's by the least movement, which also names any vacant site, and a distance from the defect is from the nearest of that site and its H. r²SCAN and LAK are meta-GGAs, and HSE06 is a screened hybrid. A shift is a core electron's binding energy, as XPS sees it, less its element's mean in the perfect cell. An initial-state shift has no hole, and is that of the depth of r²SCAN's 1s level, for the metals too. A shift with the hole comes from the cost in total energy of taking an electron from one atom's O 1s, In 3d, Ga 2p or Zn 2p shell and out of the cell, while the valence electrons relax, without spin, and the atoms and the other core electrons are held. That cost less the 1s level's depth is set against its mean over eight O, or two atoms of that metal, drawn at random from the perfect cell, and the difference is added to the initial-state shift. A defect's cell is aligned with the perfect one on the levels of the half of the atoms that lie furthest from the defect. The atoms described are any hydroxyl's O, the nearest metal to any H on metal and, where electrons are trapped, the nearby metal or pair of metals whose spheres gain most s electrons in r²SCAN. Beside an H, those must also match the metals that hold the electrons in our DFT code. If that leaves no O or no metal, the most changed one is added, which is that within 4 Å whose 1s level the defect moves most, up or down. In, Ga and Zn count as bonded to O within 2.65, 2.35 and 2.5 Å, and to H within 2.45, 2.2 and 2.25, and H to O within 1.3.", "film's_making": "The film is modelled by 8 cubic, periodic and stoichiometric cells of 162 atoms, with no surface and no hydrogen of their own. A learned potential cooled each from a melt, at 30 K/ps from 1,900 to 700 K, at no pressure. Most compositions were cooled more slowly, but those like this one then tend to crystallise. r²SCAN relaxed the cells to zero pressure, though a cube keeps a shear stress of about 1 GPa, and aged them: it put a vacancy (neutral, and +2) or a proton at each O, or a hydride beside each metal atom, relaxed, undid that and relaxed again, and kept any form that was over 0.04 eV lower with no O–O or metal–metal bond. A wider search can still find lower ones. A sputtered or ALD film isn't made so, and its structure may differ.", "known_errors": "An initial-state shift can have the wrong sign beside a defect: in our first 450 or so defects, r²SCAN's hole added 0.4 to 1.0 eV at a hydroxyl, and took 0.3 to 1.0 eV from a metal with trapped electrons, 0.2 ± 0.1 from a hydride's metal and 0.1 ± 0.2 from an O beside a vacancy. Beside a charged defect that was alone, with no free carriers, the shifts would be roughly 0.2 eV higher for each positive charge and lower for each negative one, which can be 100% of them, and that isn't added. The few drawn atoms leave the zero of the shifts with a hole unsure by about 0.04 eV, or 8% of a shift of 0.5 eV. In five defects' cells, a cutoff of 600 eV or four k-points moved r²SCAN's shifts by at most 0.01 eV, or 2% of their mean size. Between gases, such shifts were within about 5% of those of PySCF with all electrons, though each metal had only two or three gases. No larger cell was tried, and no second code has repeated a film.", "lab_check": "Against hydroxyls' measured O 1s shifts in eight crystalline hydroxides and oxyhydroxides, r²SCAN's were 14% (0.16 eV) off on average, mostly too small, which passes our bar of 25%. LAK's and HSE06's were 12% off. In amorphous InGaZnO₄, ZnGa₂O₄ and ZnAl₂O₄, seven separations of O 1s from a metal's line, less the same in that metal's own oxide, were 92% (0.23 eV) off in r²SCAN, which misses that bar, though the sources themselves scatter by 0.1 to 0.3 eV. The shifts of metal–metal bonds in GaSe and InSe had the right sign and were 33% too small, but are too few for a test. No shift at a vacancy or a hydride was checked.", "series": "XPS shifts: pairs of H in oxygen vacancies in amorphous In–Ga–Zn oxide (In:Ga:Zn = 1:1:2)", "cell": {"name": "cell 1, site 73", "atoms_with_no_defect": "In18 Ga18 Zn36 O90", "side_Å": 12.81, "film's_density_g/cm³": 5.67}, "charge": "0", "hydrogen_is": "two H on metals", "metals_about_the_vacant_site_in_the_perfect_film": "In2Zn2", "atoms_within_4_Å_of_the_defect_or_described_below,_by_their_numbers_in_this_cell,_xyz_in_Å": "the vacant site: -0.78 -1.00 -0.09; H 161: 0.00 0.00 0.00; H 162: -1.61 -1.54 0.01; Zn 65: 1.28 -0.97 0.55; In 11: -2.04 -1.89 -1.61; Zn 56: -1.18 -2.06 1.73; In 16: -1.01 1.43 0.61; O 81: -1.55 -0.15 2.19; O 142: 0.55 -2.73 1.29; O 74: -3.04 -2.57 1.90; O 133: -1.14 1.70 -1.60; O 159: 2.07 0.50 1.50; O 150: 2.34 -1.18 -1.04; Zn 36: -4.19 -2.95 0.39; O 97: -3.67 -3.16 -1.53; O 158: 0.50 3.00 0.37; Zn 52: -3.43 -0.65 2.33; O 102: -0.72 -3.66 -2.05; Zn 59: 2.29 2.12 0.39; O 103: -3.47 -0.25 -2.21; O 156: -1.15 -1.11 -3.32; Zn 55: -0.61 0.80 -3.13; In 1: 0.24 -4.41 -0.23; O 100: -0.99 2.58 2.49; O 83: -2.99 2.23 0.25; O 122: -1.48 -5.22 0.81; O 82: 2.86 2.06 -1.44; O 160: -5.45 -1.54 -0.02; Zn 49: -0.28 3.54 -1.49; Zn 47: 3.56 0.25 -1.47; Zn 40: -1.00 1.03 3.64; Zn 41: -3.10 1.82 -1.71", "atoms": [{"line": "O 1s of atom 133", "is": "the most changed O within 4 Å", "neighbours_(and_how_many_O_each_metal_has)": "Zn at 1.84 Å (4 O), Zn at 1.98 Å (4 O), Zn at 2.03 Å (4 O), In at 2.24 Å (5 O)", "from_the_defect_Å": 2.6, "in_the_perfect_film": "Zn at 1.87 Å (4 O), Zn at 2.05 Å (4 O), Zn at 2.06 Å (5 O), In at 2.18 Å (5 O)", "moved_from_there_Å": 0.32, "initial-state_shift_in_r²SCAN_eV": -0.31, "of_which_the_change_from_the_perfect_film_eV": -0.33, "shift_with_the_hole_eV": {"r²SCAN": -0.39, "LAK": -0.42, "HSE06": -0.42}}, {"line": "Zn 2p of atom 65", "is": "the nearest metal to an H on metal", "neighbours": "O at 1.92, 1.93 and 2.04 Å; H at 1.70 Å; nearest metal Zn at 2.94 Å", "from_the_defect_Å": 1.7, "in_the_perfect_film": "O at 1.91, 1.97, 2.02 and 2.10 Å; nearest metal Zn at 2.82 Å", "moved_from_there_Å": 0.3, "initial-state_shift_in_r²SCAN_eV": 0.22, "of_which_the_change_from_the_perfect_film_eV": 0.21, "shift_with_the_hole_eV": {"r²SCAN": -0.15, "LAK": -0.2, "HSE06": -0.14}}, {"line": "In 3d of atom 11", "is": "the nearest metal to an H on metal", "neighbours": "O at 2.07, 2.08, 2.25 and 2.26 Å; H at 1.71 Å; nearest metal Zn at 2.96 Å", "from_the_defect_Å": 1.71, "in_the_perfect_film": "O at 2.04, 2.07, 2.09, 2.24 and 2.25 Å; nearest metal Zn at 2.98 Å", "moved_from_there_Å": 0.14, "initial-state_shift_in_r²SCAN_eV": 0.41, "of_which_the_change_from_the_perfect_film_eV": 0.14, "shift_with_the_hole_eV": {"r²SCAN": 0.19, "LAK": 0.21, "HSE06": 0.25}}], "other_atoms_within_4_Å": {"columns": "the atom (and its neighbours), its distance from the defect in Å, its initial-state shift in r²SCAN, and the change in that from the perfect film, in eV", "rows": ["Zn 56 (3 O and 1 H, was 4 O) 1.84 0.78 0.52", "In 16 (5 O and 1 H, was 5 O) 1.85 0.09 -0.05", "O 81 (InZn3) 2.55 0.09 0.26", "O 142 (InZn3) 2.58 0.62 0.18", "O 74 (Zn4) 2.58 0.13 0.04", "O 159 (InZn2) 2.61 -0.39 -0.18", "O 150 (GaZn2) 2.82 -0.29 -0.01", "Zn 36 (4 O) 2.96 0.01 0.11", "O 97 (InGaZn2) 3.03 0.01 -0.17", "O 158 (InGaZn2, was GaZn3) 3.07 -0.15 -0.07", "Zn 52 (4 O) 3.07 0.00 0.07", "O 102 (In2GaZn) 3.09 0.58 0.04", "Zn 59 (5 O, was 4 O) 3.15 -0.09 -0.14", "O 103 (In2GaZn) 3.18 0.32 0.14", "O 156 (In2Zn2) 3.25 0.38 0.18", "Zn 55 (4 O) 3.29 0.19 -0.10", "In 1 (6 O) 3.42 0.06 0.07", "O 100 (InGaZn2, was InGaZn) 3.72 -0.26 0.04", "O 83 (InGaZn2, was InGaZn) 3.74 0.11 0.30", "O 122 (InGaZn) 3.76 -0.27 -0.09", "O 82 (GaZn2) 3.81 -0.28 -0.11", "O 160 (Ga2Zn) 3.83 0.34 0.14", "Zn 49 (4 O) 3.85 -0.55 -0.10", "Zn 47 (4 O) 3.86 -0.44 -0.32", "Zn 40 (4 O) 3.91 -0.12 0.12", "Zn 41 (4 O, was 5 O) 3.99 0.00 0.01"]}, "initial-state_shifts_in_r²SCAN_of_the_cell's_89_O": {"mean_change_from_the_perfect_film_of_the_16_within_4_Å_eV": 0.02, "greatest_eV": {"here": 0.86, "at_the_same_sites_in_the_perfect_film": 0.79}, "number_over_+0.8_eV": {"here": 1, "at_the_same_sites_in_the_perfect_film": 0}}, "mean_seconds_for_one_hole_on_16_vCPUs,_with_the_last_two_starting_from_r²SCAN's_orbitals": {"the start in PBEsol": 254, "r²SCAN": 407, "LAK": 510, "HSE06": 2607}, "run_times": ["r²SCAN ground state, with core levels and field gradients, in VASP, 2 runs (162 to 163 atoms): 581 to 602 s each on 16 vCPUs (AMD EPYC, Intel Xeon).", "single points with a core hole in r²SCAN, then LAK, then HSE06, in VASP, 3 runs (163 atoms): 2,865 to 4,373 s each on 16 vCPUs (AMD EPYC, Intel Xeon).", "LAK ground state, with core levels and field gradients, in VASP (163 atoms): 640 s on 16 vCPUs (Intel Xeon).", "HSE06 ground state, with core levels and field gradients, in VASP (163 atoms): 3,763 s on 16 vCPUs (AMD EPYC)."]}